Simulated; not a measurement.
{"formula": "CoPO3F·3H2O", "space_group": "P-1", "property": "surface energy and band edges", "of": {"face": "(1 1 -1)", "termination": "2 H, with half a plane of O at 0.33 Å, half a plane of O at 0.66 Å and PO2FH2 at 1.44 Å beneath it as cut"}, "method": {"name": "r²SCAN+U+rVV10 (U = 2.3 eV on Co) on a slab, with HSE06 for the band edges that are marked so", "program": "dft", "known_error": "Magnets with a gap are untested, and on ten faces of other crystals ionisation energies were on average 0.8 eV too low in r²SCAN and 0.4 eV off in HSE06, and up to 1.7 and 1.1 too low. No slab in those tests had a U."}, "notes": ["The slab was started in the crystal's magnetic order, and no other was tried at the face.", "Layers, chains or molecules can stay where the learned potential left them, with forces under the limit, so the outer atoms' moves are unsure.", "The moments are sizes, for each element's outermost atoms, however deep those lie. Each is within a sphere whose radius is about 0.4 of its atom's shortest bond, so a change in that bond at the face changes the value by that alone.", "The cut isn't flat, but goes round some atoms.", "The cut breaks 2.7 Co–O (2.09 Å) bonds per nm², besides 10.7 H···O (1.66 to 2.14 Å) hydrogen bonds, for the two new faces together.", "The slab is bare and stoichiometric. A learned potential (PET-OMat) chose its cut and starting positions, from which r²SCAN+U+rVV10 relaxed it, with its middle held. A reconstruction may have been missed.", "The remaining notes are on the crystal's structure and ground state.", "In our tests on oxides, the gap in r²SCAN with a U missed measured ones by 0.5 eV on average, and was about as often too wide as too narrow.", "r²SCAN+U+rVV10 can choose the wrong magnetic order, or give one to a crystal that really has none."], "caution": "Some of these results are doubtful; see the notes after them.", "structure": {"cell": {"a": 4.742, "b": 5.565, "c": 10.159, "alpha": 96.27, "beta": 99.59, "gamma": 92.11}, "sites": [["Co", "1a", 0, 0, 0], ["Co", "1f", 0.5, 0, 0.5], ["H", "2i", 0.0082, 0.7567, 0.3978], ["H", "2i", 0.0299, 0.1952, 0.3833], ["H", "2i", 0.1425, 0.5378, 0.9018], ["H", "2i", 0.2335, 0.5535, 0.4208], ["H", "2i", 0.2548, 0.1773, 0.2864], ["H", "2i", 0.3623, 0.746, 0.8882], ["P", "2i", 0.4332, 0.173, 0.8068], ["O", "2i", 0.1606, 0.7109, 0.8909], ["O", "2i", 0.1922, 0.7195, 0.4517], ["O", "2i", 0.2212, 0.2335, 0.8992], ["O", "2i", 0.2313, 0.2292, 0.3802], ["O", "2i", 0.2959, 0.121, 0.6592], ["O", "2i", 0.3631, 0.02, 0.1511], ["F", "2i", 0.3756, 0.5859, 0.1836]], "relaxed_in": "r²SCAN+U+rVV10 (U = 2.3 eV on Co)", "starting_structure": "a calculated one from the Materials Project", "slab": {"atoms": 150, "thickness_A": 17.5, "surface_cell": {"a": 7.44, "b": 10.47, "gamma": 106.1}}}, "values": {"surface_energy_J_per_m2": 0.46, "ionisation_energy_eV": 6.04, "electron_affinity_eV": 2.5, "ionisation_energy_hse06_eV": 6.51, "electron_affinity_hse06_eV": 1.85, "gap_at_face_eV": 3.54, "tensile_surface_stress_averaged_over_directions_N_per_m": 0.4, "outer_atoms_move_out_from_slab_middle_A": {"H": 0.17}, "moment_within_spheres_of_topmost_atoms_μB": {"Co": 2.59}, "their_moment_within_spheres_in_the_crystal_μB": {"Co": 2.65}}, "ground_state": {"method": "r²SCAN+U+rVV10", "program": "dft", "energy_above_hull_meV_per_atom": 3, "magnetic_order": "ferrimagnetic"}, "notes_on_the_results": {"notes": ["Relaxing moves H atoms by up to 1.9 Å, so the values are of a face that has rearranged, and may no longer end as it was cut.", "In HSE06 the crystal and the slab may have their open shells in different states, so its band edges are less sure.", "In the slab's middle, the orbitals that have a U started from the crystal's own filling. Near its faces they went on from a thinner slab's, which had started from that too. The free atoms were slightly shaken. Some or all of the outer Co ions ended in another filling than the crystal's. The outer ions' other fillings weren't searched, and one may lie lower.", "Another cut of this face gives 0.46 J/m².", "The remaining notes are on the crystal's structure and ground state.", "Its opposed Co moments are equal, as in an antiferromagnet, and it counts as ferrimagnetic only because no symmetry relates their sites."]}, "run_times": {"this_property": ["The learned potential PET-OMat, first guess at the structure, which DFT may not use (30 atoms): 17 s on 4 vCPUs (AMD EPYC).", "The learned potential PET-OMat, screening and relaxations of candidate slabs, 4 runs: from 3.2 min (at most 96 atoms, 1 face) to 7.6 min (at most 96 atoms, 12 faces) on 16 vCPUs, summing to 24 min.", "r²SCAN+U+rVV10 relaxation in a fixed cell, 13 runs (spin-polarised): from 31 s (30 atoms, 42 k-points, 6 steps) to 11 min (150 atoms, 6 k-points, cell with vacuum, 8 steps) on 16 vCPUs (AMD EPYC), summing to 49 min.", "r²SCAN+U+rVV10 single point, 18 runs (spin-polarised): from 10 s (30 atoms, 50 k-points) to 2.1 min (150 atoms, 8 k-points, cell with vacuum) on 16 vCPUs (AMD EPYC), summing to 15 min.", "r²SCAN+U+rVV10 single point with band energies, 7 runs (spin-polarised): from 9 s (30 atoms, 24 k-points, bands at 1 k-point) to 4.7 min (150 atoms, 8 k-points, bands at 22 k-points, cell with vacuum) on 16 vCPUs (AMD EPYC), summing to 19 min.", "HSE06 single point with band energies (30 atoms, 24 k-points, bands at 3 k-points, spin-polarised): 62 s on 16 vCPUs (AMD EPYC).", "HSE06 single point, 5 runs (spin-polarised, cell with vacuum): from 2.8 min (60 atoms, 6 k-points) to 8.9 min (90 atoms, 6 k-points) on 16 vCPUs (AMD EPYC), summing to 28 min.", "Together these used 36 vCPU-hours.", "These runs were for 5 cuts of its faces together."]}}